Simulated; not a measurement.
{"formula": "Pu(TeO3)2", "space_group": "P2_1/c", "property": "effective masses", "method": {"name": "r²SCAN without spin–orbit coupling or phonons, as the bare bands' conductivity masses, averaged over each edge's carriers at 300 K", "program": "The DFT code and BoltzTraP2 26.3.1"}, "notes": ["A carrier's mass is the harmonic mean over directions.", "The distance to the next band is the least at one k-point, among the states within 0.1 eV of the edge.", "A density-of-states mass is that of one band with both spins which would hold as many carriers.", "The moments are held in their order, which a real crystal may have lost at 300 K. Another order, even of nearly the same energy, can halve or double a heavy mass.", "Values are capped at 50 mₑ. A heavier mass is only rough, and the interpolation's noise can make it far too light.", "In reality an actinide's 5f bands are much changed by spin–orbit coupling and by correlation, which are left out, so the figures for any edge that is made of them are only a rough guide.", "Coordinates of k are in the reciprocal axes of the conventional cell.", "The remaining notes are on the crystal's structure and ground state.", "A partly filled 5f shell has several states in r²SCAN, and a calculation can end in one that is up to 0.1 eV per atom above the lowest, with another gap and another ranking of the magnetic orders.", "r²SCAN puts the filled 5f levels of plutonium too high and the empty ones too low, so the real gap may be much wider than r²SCAN's, as it was by 1.5 to 2 eV in our tests of three dioxides.", "r²SCAN can choose the wrong magnetic order, or give one to a crystal that really has none."], "caution": "Some of these results are doubtful; see the notes after them.", "structure": {"cell": {"a": 7.009, "b": 11.153, "c": 8.504, "beta": 124.05}, "sites": [["Pu", "4e", 0.2453, 0.0913, 0.0002], ["Te", "4e", 0.2252, 0.0788, 0.4588], ["Te", "4e", 0.2999, 0.7226, 0.5719], ["O", "4e", 0.0394, 0.015, 0.7087], ["O", "4e", 0.0612, 0.2238, 0.3998], ["O", "4e", 0.1209, 0.5915, 0.5612], ["O", "4e", 0.3417, 0.1088, 0.309], ["O", "4e", 0.4906, 0.597, 0.58], ["O", "4e", 0.4747, 0.7527, 0.3343]], "relaxed_in": "r²SCAN", "starting_structure": "a measured one from the Crystallography Open Database"}, "values": {"electron_mass_mₑ": 35, "electron_masses_by_direction_mₑ": {"at 14° from a": 20, "along b": 41, "at 14° from the normal to the ab plane": "over 50"}, "electron_density_of_states_mass_mₑ": 15, "effective_density_of_conduction_states_at_300_K_per_cm3": 1.4e+21, "conduction_bottom_at": "near k = (0.33, 0, −0.5)", "distance_to_the_next_conduction_band_of_its_spin_eV": 0.0, "distance_to_the_conduction_bottom_of_the_other_spin_eV": 0.99, "hole_mass_mₑ": 5.2, "hole_masses_by_direction_mₑ": {"at 2° from c": 1.8, "at 2° from the normal to the bc plane": "over 50", "along b": "over 50"}, "hole_density_of_states_mass_mₑ": 7.2, "effective_density_of_valence_states_at_300_K_per_cm3": 4.8e+20, "valence_top_at": "near k = (0.33, 0, −0.5)", "distance_to_the_next_valence_band_of_its_spin_eV": 0.0, "distance_to_the_valence_top_of_the_other_spin_eV": 0.56}, "ground_state": {"method": "r²SCAN", "program": "dft", "energy_above_hull_meV_per_atom": 6, "magnetic_order": "ferromagnetic", "kind_of_order_is_decided_in_this_method": false}, "notes_on_the_results": {"notes": ["Electrons, whose edge lies at a point near k = (0.33, 0, −0.5): 19.7 mₑ at 14° from a, 40.9 along b and 86 at 14° from the normal to the ab plane, with a harmonic mean of 34.6. Their density-of-states mass, that of one band with both spins which would hold as many carriers as all their valleys do, is 14.5 mₑ. At the edge's own wavevector, the next band of its spin lies 0.07 eV higher. Among the states within 0.1 eV of the edge, that vertical distance falls to zero. The other spin's edge lies about 0.99 eV higher.", "Holes, whose edge lies at a point near k = (0.33, 0, −0.5): 1.84 mₑ at 2° from c, 56 at 2° from the normal to the bc plane and 64 along b, with a harmonic mean of 5.20. Their density-of-states mass, that of one band with both spins which would hold as many carriers as all their valleys do, is 7.17 mₑ. At the edge's own wavevector, the next band of its spin lies 0.02 eV lower. Among the states within 0.1 eV of the edge, that vertical distance falls to zero. The other spin's edge lies about 0.56 eV lower.", "HSE06 puts the conduction bottom at zone-boundary point k = (0.5, 0, 0), so the electrons' masses may differ from these.", "HSE06 puts the valence top at zone-boundary point k = (0, 0.5, 0.5), so the holes' masses may differ from these.", "The gap of these bands, 1.30 eV, is well under HSE06's, 2.79, so their edges may be other states than the real ones, or have other shapes.", "The remaining notes are on the crystal's structure and ground state.", "The ground state's moments on plutonium are the spins alone, without the orbital moments that spin–orbit coupling brings. The real moments on plutonium, and their order, may be quite different, or they may vanish.", "The magnetic order is undecided, since the lowest states are too close to rank with confidence.", "The gap depends on the order: in r²SCAN and on the same k-points, another state, with opposed spins and no net moment, has a gap that is 0.16 eV wider."], "on_the_method": {"known_error": "We have no test on magnets or on bands as narrow as its electrons' and holes', whose masses depend strongly on the functional, and whose real carriers often hop as small polarons."}}, "run_times": {"this_property": ["r²SCAN single point with band energies, with its SCF unconverged, 9 runs (36 atoms, 96 k-points, spin-polarised): from 6.1 min (bands at 130 k-points) to 9.5 min (bands at 2 k-points) on 16 vCPUs (AMD EPYC), summing to 72 min.", "r²SCAN single point with band energies, 9 runs (36 atoms, 96 k-points, spin-polarised): from 5.1 min (bands at 2 k-points) to 8.3 min (bands at 160 k-points) on 16 vCPUs (AMD EPYC), summing to 62 min.", "BoltzTraP2, band interpolation and Boltzmann transport (36 atoms, 20 bands, 488 irreducible k-points): 6 s on 4 vCPUs (AMD EPYC).", "Together these used 36 vCPU-hours."]}}